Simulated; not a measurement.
{"formula": "NaBC6H3F5", "space_group": "P2_1", "property": "Seebeck coefficient against doping and temperature", "of": {"carriers": "electrons"}, "method": {"name": "Boltzmann equation at a constant relaxation time, on r²SCAN's bands with spin–orbit coupling and without rVV10", "program": "The DFT code and BoltzTraP2 26.3.1", "known_error": "In our only tests with gaps over 1 eV in r²SCAN, on three oxides and TiCoSb, whose gaps reach 2.2 eV, it fell short of all 14 measured coefficients, typically by a third. Our checks add no k-points between the lines that a note describes, so a value can occasionally be off by several times what they show, above all where many bands cross near an edge, as in a supercell."}, "notes": ["Each mass is that of one parabolic band with as many electrons and the same conductivity or Seebeck coefficient.", "The values without an axis are for grains of all orientations side by side. In so low a symmetry the axes are the conductivity's principal ones, which are found anew at each doping and temperature.", "While one sign of carrier conducts, the coefficient depends on how the relaxation time changes with energy, and not on its length. The second set of values has scattering in proportion to the density of states, which in doped crystals missed measurements by more, nearly always falling short, and sometimes had the wrong sign.", "The highest power factor is sought among the dopings of 10¹⁷ to 10²¹ per cm³ that give the coefficient the carriers' own sign, and leave the Fermi level within 0.5 eV of the gap.", "Doping only moves the Fermi level in the static crystal's bands, which is crude at 10²¹ per cm³. Phonon drag and polarons are left out, and whether the crystal can be so doped or so heated isn't calculated.", "The remaining notes are on the crystal's structure and ground state.", "The gap in r²SCAN+rVV10 is typically 20 to 30% too narrow, by our tests."], "values": {"net_doping_per_cm3": [1e+18, 1e+19, 1e+20, 1e+21], "seebeck_coefficient_microvolt_per_K": {"300 K": [-450, -256, -93, -9], "600 K": [-537, -340, -156, -25], "900 K": [-586, -388, -197, -49]}, "seebeck_coefficient_with_scattering_by_density_of_states_microvolt_per_K": {"300 K": [-403, -211, -58, 9], "600 K": [-489, -292, -115, 10], "900 K": [-540, -343, -157, -4]}, "seebeck_coefficient_by_axis_microvolt_per_K": {"best conducting": {"300 K": [-453, -259, -99, -17], "600 K": [-546, -349, -165, -40], "900 K": [-594, -397, -205, -65]}, "second": {"300 K": [-451, -257, -97, -2], "600 K": [-544, -348, -165, -12], "900 K": [-598, -401, -210, -36]}, "third": {"300 K": [-445, -250, -79, 10], "600 K": [-514, -316, -121, -6], "900 K": [-548, -350, -152, -28]}}, "conductivity_over_relaxation_time_1e18_per_ohm_m_s": {"300 K": [0.038, 0.38, 3.6, 21], "600 K": [0.035, 0.35, 3.3, 20], "900 K": [0.032, 0.31, 3.0, 17]}, "conductivity_over_relaxation_time_by_axis_1e18_per_ohm_m_s": {"best conducting": {"300 K": [0.043, 0.43, 4.2, 31], "600 K": [0.042, 0.42, 4.1, 28], "900 K": [0.039, 0.39, 3.8, 25]}, "second": {"300 K": [0.04, 0.4, 3.8, 30], "600 K": [0.038, 0.38, 3.7, 27], "900 K": [0.036, 0.36, 3.5, 23]}, "third": {"300 K": [0.031, 0.31, 2.7, 3.8], "600 K": [0.026, 0.26, 2.2, 4.1], "900 K": [0.02, 0.2, 1.7, 4.5]}}, "fermi_level_above_the_conduction_band_bottom_eV": {"300 K": [-0.07, -0.01, 0.1, 0.46], "600 K": [-0.2, -0.08, 0.08, 0.43], "900 K": [-0.35, -0.17, 0.04, 0.38]}, "conductivity_mass_in_electron_masses": {"300 K": [0.74, 0.74, 0.79, 1.3], "600 K": [0.8, 0.8, 0.85, 1.4], "900 K": [0.89, 0.9, 0.95, 1.6]}, "seebeck_mass_in_electron_masses": {"300 K": [0.71, 0.71, 0.71, null], "600 K": [0.7, 0.7, 0.69, 0.42], "900 K": [0.68, 0.68, 0.67, 0.55]}, "highest_power_factor_over_relaxation_time_1e10_W_per_m_K2_s": {"300 K": 3.4, "600 K": 8.0, "900 K": 12}, "doping_at_that_power_factor_per_cm3": {"300 K": 5e+19, "600 K": 1e+20, "900 K": 1e+20}, "seebeck_coefficient_at_that_power_factor_microvolt_per_K": {"300 K": -140, "600 K": -156, "900 K": -167}, "gap_of_these_bands_eV": 4.06}, "structure": {"cell": {"a": 4.5, "b": 6.14, "c": 12.531, "beta": 89.49}, "sites": [["Na", "2a", 0.2062, 0, 0.4115], ["B", "2a", 0.2924, 0.2337, 0.5954], ["C", "2a", 0.2518, 0.8872, 0.7214], ["C", "2a", 0.3204, 0.5354, 0.1425], ["C", "2a", 0.3299, 0.7601, 0.8084], ["C", "2a", 0.3765, 0.088, 0.6976], ["C", "2a", 0.4109, 0.6548, 0.23], ["C", "2a", 0.451, 0.3344, 0.1234], ["H", "2a", 0.0505, 0.1804, 0.5605], ["H", "2a", 0.2872, 0.4265, 0.6193], ["H", "2a", 0.4818, 0.212, 0.5246], ["F", "2a", 0.0331, 0.8066, 0.6577], ["F", "2a", 0.1119, 0.6101, 0.0774], ["F", "2a", 0.1947, 0.5712, 0.8284], ["F", "2a", 0.2746, 0.8501, 0.2444], ["F", "2a", 0.3685, 0.2152, 0.0404]], "relaxed_in": "r²SCAN+rVV10", "starting_structure": "a measured one from the Crystallography Open Database"}, "ground_state": {"method": "r²SCAN+rVV10", "program": "dft", "energy_above_hull_meV_per_atom": 727, "magnetic_order": "none"}, "notes_on_the_results": {"notes": ["The bands have a gap of 4.06 eV, against a gap of 4.06 eV without spin–orbit coupling.", "The sums count the calculated bands' states within 1.2 eV of the band edges, with BoltzTraP2's limit on the Fermi function's argument (fd._FD_XMAX) set to 60. For the second set, our script finds the mean squared velocity at each energy in bins of 0.005 meV, on up to eight randomly shifted k-meshes.", "BoltzTraP2 interpolated the bands from 1,242 k-points that symmetry leaves distinct, and misses further points near the edges by about 1 meV. The crystal's lattice planes lie up to 12.5 Å apart, so each k-point near a band edge was put on a line of 16 across the zone, at right angles to those planes. As a check, the sums were repeated with lines of half as many, and with a Fourier series that is smoother from one line to the next, each time with other random shifts. That changes the given tables of Seebeck coefficients and conductivities by 1% or less, with a coefficient's size taken as at least 86 μV/K and at most 500. A Seebeck mass is also null where the coefficient is under 10 μV/K in size.", "The remaining notes are on the crystal's structure and ground state.", "Its volume ends 8% smaller than in the measured structure from which it began. The calculation leaves out thermal and zero-point expansion."]}, "run_times": {"this_property": ["r²SCAN single point (32 atoms, 30 k-points): 20 s on 4 vCPUs (AMD EPYC).", "r²SCAN single point (32 atoms, 112 k-points): 18 s on 16 vCPUs (AMD EPYC).", "r²SCAN single point with band energies, 2 runs (32 atoms, 30 k-points): 10 s (bands at 69 k-points) and 11 s (bands at 25 k-points) on 16 vCPUs (AMD EPYC).", "r²SCAN+SOC single point with band energies, 3 runs (32 atoms, 30 k-points): from 22 s (bands at 5 k-points) to 3.4 min (bands at 120 k-points) on 16 vCPUs (Intel Xeon), summing to 5.3 min.", "r²SCAN+SOC single point with band energies, 5 runs (32 atoms, 30 k-points): from 2.8 min to 6.8 min (both of those: bands at 224 k-points) on 16 vCPUs (Intel Xeon), summing to 27 min.", "BoltzTraP2, band interpolation and Boltzmann transport, 3 runs (32 atoms, 10 bands): from 14 s (626 irreducible k-points) to 29 s (1,242 irreducible k-points) on 4 vCPUs (AMD EPYC), summing to 68 s.", "Together these used 8.8 vCPU-hours."]}}